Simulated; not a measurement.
{"material": "amorphous SiO₂/largely crystalline HfO₂ with an oxide layer of 75% Gd and 25% B", "family": "dipole layers between amorphous silica and largely crystalline hafnia", "design": {"dopant": "B", "codopant": "Gd", "share": 75}, "added_cations_1e14_per_cm2": {"B": 1.81, "Gd": 5.44}, "method": "Learned potentials made this structure. NEP89 quenched the two films, and PET-MAD relaxed them, and then, with every mass set to 25 u, melted the middle of the stack at 5000 K, held it at 3200 K for 4.5 ps, cooled it to 1400 K in 9 ps and then to 100 K, and relaxed it. r²SCAN in VASP at 420 eV (PAW, Γ point, dipole correction) then relaxed it for up to 12 steps, towards 0.12 eV/Å. Atoms tagged 0 stayed where the potentials put them, and those tagged 2 moved as one body. A threshold shift is the vacuum step of a blank, which is the same stack with a layer of HfO₂, less this stack's. The learned potential is poor for open 4f shells, so it melted Y in place of Gd, and only the DFT relaxation tells the two apart. There Gd is trivalent, with its 4f electrons held in the core, so their levels are left out of the gap. Our DFT code has no PAW file of Eu, Gd or Yb with 4f in the core, so VASP calculated these cells. The undoped ones are our DFT code's.", "check_against_measurements": "This method missed its check: for six elements, differences between mean shifts were 0.32 V off, where 0.25 was allowed and predicting no change gives 0.44. That supports a large change's direction, and not its size. The other quantities are unchecked. No measured shift was compared for B. Measured with Gd alone, in other stacks: about −0.35 V from a cap of unknown dose, though +0.11 V without the gate's silicon overlayer (Caraveo-Frescas et al., Applied Physics Letters, 2012).", "limits": "There is no silicon channel, gate metal or fixed charge, and the layer was put at the interface by hand. The potentials have no explicit long-range electrostatics. PET-MAD's energies favour large dipoles more than r²SCAN's do, so it probably exaggerates differences between layers. The slab's free faces can set its gap. The melt's height is fixed by an assumed volume for each oxide, which the added thickness mostly repeats.", "note": "This is one small glass. Its step scatters from glass to glass by 0.6 to 1.2 V, depending on the layer, so only the mean of many is a prediction. A state's shares are of its weight inside VASP's PAW spheres, and another division would give other shares.", "zero_of_the_shifts": "The blank only adds HfO₂ to HfO₂, which should shift nothing, yet its vacuum step lies 0.26 ± 0.05 V from that of the stack with no layer, for an unknown cause. So the zero of these shifts is unsure by about that much, and those from the blank were mostly more negative than the measured ones.", "threshold_shift_of_all_cells_V": {"mean": -0.361, "standard_error": 0.087, "cells": 128, "mean_from_the_stack_with_no_layer": -0.096}, "r2SCAN": {"vacuum_step_hafnia_less_silica_eV": -1.024, "slab_gap_eV": 3.968, "highest_filled_state_shares": {"Si": 0.0, "O": 0.94, "Hf": 0.02, "Gd": 0.04, "B": 0.0}, "lowest_empty_state_shares": {"Si": 0.04, "O": 0.26, "Hf": 0.36, "Gd": 0.33, "B": 0.0}, "threshold_shift_V": -0.504, "largest_force_left_eV_per_angstrom": 0.126, "dopants": {"B": {"effective_coordination_number": 2.97, "oxygen_bond_angstrom": 1.385, "share_of_its_oxygens_on_Si": 0.0, "share_of_its_oxygens_on_Hf": 1.0}, "Gd": {"effective_coordination_number": 4.54, "oxygen_bond_angstrom": 2.254, "share_of_its_oxygens_on_Si": 0.54, "share_of_its_oxygens_on_Hf": 0.5}}, "Si_O_Si_bridges": 42, "oxygens_on_one_Si": 11, "O_O_bonds": 0}, "structure_from_the_learned_potentials": {"cell_angstrom": [10.5, 10.5, 29.0], "elements": "Si O O O O O O O O O Si O Si O O Si Si Si O O O O Si O O O O O Si O O Si O O O Si Si O O O O O O O O Si O Si O O Si Si Si O Si Si Si Si O O Si O O Si O O O Si O O Si O O O Hf Hf Hf O O Hf Hf O O O O Hf O O O Hf O O Hf O O O Hf O O Hf Hf Hf O Hf O O O O Hf O Hf O O O Hf Hf O O O O Hf O Hf O Hf O O O O Hf O O O O O O O Hf O O O O Hf Hf Gd O O O O O O O O B Gd O O O O Gd Gd B Gd Gd", "tags": "10111111100010110000100100100100111111000100100010111111100011001100011121121111111122221112121212122121122122222111212221212212122211211121122211111111111111111111", "positions_angstrom": [[7.956, 2.949, 15.16], [1.604, 3.578, 8.56], [8.888, 1.858, 9.33], [10.135, 3.621, 10.621], [8.894, 5.716, 12.202], [8.506, 9.856, 9.88], [9.328, 1.551, 11.98], [7.274, 2.891, 11.156], [5.785, 9.648, 10.459], [5.848, 6.997, 8.922], [1.526, 3.075, 7.026], [8.261, 9.441, 5.295], [8.859, 2.513, 10.801], [1.726, 1.472, 6.961], [9.975, 7.925, 11.492], [1.053, 8.197, 11.167], [8.939, 3.014, 5.941], [4.393, 4.19, 6.968], [9.164, 0.213, 7.418], [5.529, 4.785, 5.91], [5.027, 1.708, 10.137], [5.599, 0.946, 6.124], [9.341, 0.075, 5.801], [1.088, 9.807, 11.451], [7.541, 5.536, 7.48], [2.897, 3.779, 6.363], [2.506, 3.591, 13.809], [0.413, 10.182, 5.539], [8.28, 0.438, 8.739], [2.106, 7.496, 12.212], [4.138, 5.215, 8.201], [7.196, 8.347, 5.927], [2.184, 3.741, 11.168], [7.404, 7.997, 11.859], [1.328, 7.712, 9.663], [2.093, 0.542, 11.034], [0.831, 7.994, 8.156], [9.128, 3.485, 14.177], [1.435, 9.415, 7.779], [3.192, 10.084, 5.891], [8.231, 4.339, 5.238], [1.254, 1.529, 10.084], [5.116, 2.912, 7.664], [6.744, 0.899, 8.454], [8.348, 6.729, 9.721], [7.1, 5.345, 5.92], [7.702, 2.66, 6.965], [7.386, 6.855, 8.423], [3.302, 10.301, 10.3], [7.171, 6.848, 5.24], [1.117, 3.153, 10.056], [4.885, 5.774, 9.504], [2.998, 3.001, 12.415], [7.391, 1.362, 14.828], [4.77, 0.134, 9.66], [8.6, 6.958, 11.298], [6.012, 8.92, 11.884], [1.708, 10.411, 6.522], [7.702, 8.119, 7.457], [9.097, 1.572, 5.15], [5.674, 3.026, 10.891], [5.61, 4.469, 10.144], [4.488, 10.1, 8.12], [6.295, 1.896, 7.262], [0.038, 7.037, 7.294], [2.633, 1.395, 12.299], [5.653, 8.899, 5.945], [4.717, 10.113, 6.51], [10.487, 3.394, 6.452], [4.662, 3.149, 12.226], [3.709, 6.856, 12.187], [3.89, 6.357, 10.64], [4.671, 5.96, 23.85], [8.952, 2.543, 16.466], [5.518, 0.272, 14.786], [6.11, 9.463, 22.324], [10.063, 9.163, 18.033], [0.922, 7.654, 18.092], [4.442, 1.856, 15.399], [5.21, 9.6, 18.459], [2.26, 7.89, 19.724], [6.208, 7.774, 18.236], [9.576, 0.664, 18.116], [5.558, 6.062, 16.31], [2.23, 5.962, 23.799], [0.86, 2.462, 22.318], [9.922, 9.462, 23.85], [4.995, 0.713, 22.032], [4.057, 2.2, 19.501], [2.742, 0.836, 16.095], [8.83, 7.277, 18.031], [10.244, 7.712, 22.036], [2.596, 0.778, 19.73], [4.996, 7.711, 22.037], [0.395, 6.635, 14.579], [10.246, 4.213, 22.034], [10.158, 2.651, 18.233], [2.23, 2.462, 23.792], [6.326, 2.42, 20.248], [8.776, 4.211, 23.427], [6.113, 2.462, 22.328], [7.641, 4.225, 19.754], [9.922, 5.962, 23.85], [7.617, 7.59, 19.763], [1.136, 9.624, 19.905], [4.996, 4.211, 22.036], [2.271, 0.71, 21.836], [8.838, 5.943, 20.197], [0.861, 5.963, 22.324], [2.23, 9.466, 23.797], [3.523, 4.21, 23.424], [7.481, 2.465, 23.806], [7.524, 4.208, 21.843], [1.069, 2.074, 19.693], [10.317, 5.953, 18.714], [4.908, 5.714, 18.092], [7.523, 0.717, 21.843], [8.872, 9.271, 19.686], [7.522, 7.712, 21.842], [4.671, 9.461, 23.848], [3.524, 0.71, 23.422], [9.012, 4.402, 18.261], [6.11, 5.961, 22.326], [8.845, 9.151, 16.405], [3.525, 7.71, 23.425], [7.48, 9.465, 23.797], [3.452, 0.193, 17.786], [2.273, 4.214, 21.838], [8.792, 2.462, 19.787], [8.775, 7.711, 23.426], [9.924, 2.46, 23.847], [10.244, 0.711, 22.032], [6.257, 5.898, 20.016], [3.729, 9.46, 19.901], [4.671, 2.459, 23.85], [6.405, 9.418, 20.218], [1.039, 4.443, 17.911], [7.888, 0.602, 19.681], [7.481, 5.963, 23.799], [3.627, 7.05, 18.608], [1.092, 6.21, 20.22], [2.273, 7.712, 21.842], [0.86, 9.462, 22.322], [8.776, 0.711, 23.426], [8.923, 10.029, 12.047], [4.692, 8.145, 12.336], [10.082, 9.753, 13.871], [6.67, 3.882, 15.214], [3.354, 4.466, 17.045], [3.456, 10.017, 14.765], [1.788, 2.564, 16.851], [6.406, 10.016, 13.024], [3.965, 5.873, 13.389], [5.263, 2.764, 19.398], [9.414, 0.502, 15.556], [6.518, 0.566, 18.293], [5.844, 9.445, 16.196], [5.706, 3.825, 18.598], [0.975, 10.179, 16.286], [7.185, 7.688, 16.333], [10.497, 4.892, 13.434], [2.129, 3.862, 17.267], [1.201, 8.561, 14.572], [4.559, 4.306, 14.943]]}, "structure_after_r2SCAN": {"cell_angstrom": [10.5, 10.5, 29.0], "elements": "Si O O O O O O O O O Si O Si O O Si Si Si O O O O Si O O O O O Si O O Si O O O Si Si O O O O O O O O Si O Si O O Si Si Si O Si Si Si Si O O Si O O Si O O O Si O O Si O O O Hf Hf Hf O O Hf Hf O O O O Hf O O O Hf O O Hf O O O Hf O O Hf Hf Hf O Hf O O O O Hf O Hf O O O Hf Hf O O O O Hf O Hf O Hf O O O O Hf O O O O O O O Hf O O O O Hf Hf Gd O O O O O O O O B Gd O O O O Gd Gd B Gd Gd", "tags": "10111111100010110000100100100100111111000100100010111111100011001100011121121111111122221112121212122121122122222111212221212212122211211121122211111111111111111111", "positions_angstrom": [[8.044, 2.933, 14.961], [1.604, 3.578, 8.56], [8.871, 1.859, 9.331], [10.125, 3.596, 10.62], [8.895, 5.626, 12.182], [8.505, 9.814, 9.832], [9.337, 1.487, 11.947], [7.264, 2.864, 11.17], [5.794, 9.612, 10.415], [5.848, 6.997, 8.922], [1.526, 3.075, 7.026], [8.261, 9.441, 5.295], [8.848, 2.492, 10.814], [1.726, 1.472, 6.961], [9.998, 7.812, 11.416], [1.048, 8.16, 11.082], [8.939, 3.014, 5.941], [4.393, 4.19, 6.968], [9.164, 0.213, 7.418], [5.529, 4.785, 5.91], [5.031, 1.694, 10.126], [5.599, 0.946, 6.124], [9.341, 0.075, 5.801], [1.022, 9.776, 11.246], [7.541, 5.536, 7.48], [2.897, 3.779, 6.363], [2.449, 3.504, 13.78], [0.413, 10.182, 5.539], [8.28, 0.438, 8.739], [2.129, 7.548, 12.152], [4.138, 5.215, 8.201], [7.196, 8.347, 5.927], [2.155, 3.719, 11.157], [7.415, 7.895, 11.775], [1.344, 7.624, 9.596], [2.058, 0.506, 10.956], [0.922, 7.932, 8.074], [9.308, 3.306, 14.004], [1.435, 9.415, 7.779], [3.192, 10.084, 5.891], [8.231, 4.339, 5.238], [1.251, 1.52, 10.008], [5.116, 2.912, 7.664], [6.744, 0.899, 8.454], [8.378, 6.658, 9.677], [7.1, 5.345, 5.92], [7.702, 2.66, 6.965], [7.386, 6.855, 8.423], [3.312, 10.28, 10.288], [7.171, 6.848, 5.24], [1.098, 3.137, 10.036], [4.889, 5.769, 9.495], [2.964, 2.945, 12.384], [7.472, 1.354, 14.635], [4.778, 0.121, 9.655], [8.622, 6.856, 11.26], [6.06, 8.856, 11.812], [1.708, 10.411, 6.522], [7.702, 8.119, 7.457], [9.097, 1.572, 5.15], [5.668, 3.013, 10.886], [5.61, 4.468, 10.153], [4.488, 10.1, 8.12], [6.295, 1.896, 7.262], [0.231, 6.967, 7.135], [2.56, 1.352, 12.245], [5.653, 8.899, 5.945], [4.717, 10.113, 6.51], [10.487, 3.394, 6.452], [4.628, 3.114, 12.206], [3.698, 6.865, 12.126], [3.867, 6.366, 10.588], [4.779, 6.016, 23.469], [8.97, 2.582, 16.311], [5.635, 0.304, 14.621], [6.218, 9.519, 21.942], [10.195, 9.261, 17.756], [1.042, 7.721, 17.699], [4.561, 1.909, 15.2], [5.307, 9.611, 18.147], [2.362, 7.973, 19.352], [6.342, 7.793, 17.923], [9.722, 0.742, 17.844], [5.679, 6.058, 16.062], [2.337, 6.018, 23.418], [0.968, 2.518, 21.937], [10.03, 9.518, 23.469], [5.103, 0.769, 21.651], [4.149, 2.265, 19.159], [2.858, 0.9, 15.824], [8.955, 7.363, 17.7], [10.352, 7.768, 21.654], [2.702, 0.853, 19.385], [5.104, 7.767, 21.656], [0.408, 6.524, 14.507], [10.353, 4.269, 21.653], [10.257, 2.728, 17.993], [2.337, 2.519, 23.41], [6.427, 2.472, 19.876], [8.884, 4.267, 23.046], [6.221, 2.518, 21.947], [7.739, 4.289, 19.401], [10.03, 6.018, 23.469], [7.747, 7.66, 19.418], [1.222, 9.678, 19.519], [5.103, 4.267, 21.655], [2.379, 0.766, 21.455], [8.939, 6.013, 19.839], [0.969, 6.019, 21.943], [2.338, 9.522, 23.416], [3.631, 4.266, 23.043], [7.588, 2.521, 23.425], [7.631, 4.264, 21.462], [1.162, 2.153, 19.476], [10.415, 6.03, 18.359], [5.037, 5.831, 17.844], [7.631, 0.773, 21.462], [8.952, 9.347, 19.358], [7.63, 7.768, 21.461], [4.778, 9.517, 23.466], [3.631, 0.766, 23.041], [9.115, 4.481, 17.944], [6.218, 6.017, 21.945], [8.983, 9.272, 16.117], [3.632, 7.766, 23.044], [7.588, 9.521, 23.416], [3.587, 0.237, 17.478], [2.381, 4.27, 21.457], [8.875, 2.536, 19.478], [8.883, 7.767, 23.045], [10.032, 2.517, 23.466], [10.352, 0.767, 21.651], [6.358, 5.96, 19.676], [3.804, 9.543, 19.597], [4.779, 2.515, 23.469], [6.5, 9.461, 19.861], [1.116, 4.486, 17.633], [7.969, 0.674, 19.332], [7.588, 6.019, 23.418], [3.765, 7.236, 18.213], [1.195, 6.301, 19.841], [2.381, 7.768, 21.46], [0.968, 9.518, 21.941], [8.884, 0.768, 23.046], [8.953, 9.938, 11.998], [4.754, 8.087, 12.308], [10.331, 9.664, 13.694], [6.804, 3.911, 14.918], [3.445, 4.526, 16.858], [3.617, 10.071, 14.556], [1.907, 2.583, 16.659], [6.521, 9.951, 12.926], [3.858, 5.845, 13.306], [5.356, 2.826, 19.034], [9.65, 0.619, 15.267], [6.589, 0.607, 17.966], [5.933, 9.442, 15.978], [5.798, 3.9, 18.254], [1.12, 10.226, 16.111], [7.36, 7.716, 15.998], [10.653, 4.785, 13.313], [2.232, 3.902, 17.046], [1.337, 8.42, 14.586], [4.656, 4.294, 14.807]]}, "run_times": ["melt and quench of 2 cells with the learned potential PET-MAD, 64 runs (164 atoms): 2,567 to 9,556 s each on 4 vCPUs (AMD EPYC, Intel Xeon).", "r²SCAN relaxation in VASP, 128 runs (164 atoms): 756 to 5,720 s each on 16 vCPUs (AMD EPYC, Intel Xeon).", "HSE06 single point in VASP, 4 runs (164 atoms): 1,456 to 2,248 s each on 16 vCPUs (AMD EPYC, Intel Xeon)."]}